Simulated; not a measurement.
{"formula": "SrNbO3", "space_group": "I4/mcm", "property": "optical response and colour of a metal", "method": {"name": "r²SCAN", "program": "dft", "known_error": "In our tests on 21 metals, its reflectance near 633 nm missed the measured one by 4 percentage points in the median, but by 19 to 28 in copper, TiN and AuAl₂, and in an earlier test by 38 in VN."}, "notes": ["The spectrum is that of independent particles, without local fields or spin–orbit coupling. The free electrons' damping isn't calculated, but taken as 0.1 eV. The transitions between bands are smeared by 0.1 eV, and their lifetimes, which would smooth peaks and dips, are left out.", "A reflectance is a flat surface's at normal incidence, and the colour is that of its mirror reflection in daylight. They and ε are means over polarisations. The film is free-standing and has that mean ε, and the sunlight is AM1.5G. The sphere is far smaller than the wavelength, and a value for a range is a mean over photon energy. The dip is the lowest clear local minimum from 390 to 750 nm, and its place is only rough.", "Correlation, which makes the electrons of a narrow d band heavier, is left out, so the real plasma energies are probably lower.", "The lowest plasmon is taken as the first energy at which ε₁ rises through zero with an ε₂ under 2, or under 5 if that zero is sharp. The strongest peak of energy loss can lie far higher.", "The remaining notes are on the crystal's structure and ground state.", "A measured crystal that otherwise matches it is reported with a distortion to a lower symmetry, which the calculated one lacks."], "structure": {"cell": {"a": 5.684, "c": 8.108}, "sites": [["Sr", "4b", 0, 0.5, 0.25], ["Nb", "4c", 0, 0, 0], ["O", "4a", 0, 0, 0.25], ["O", "8h", 0.2201, 0.7201, 0]], "relaxed_in": "r²SCAN", "starting_structure": "a calculated one from the Alexandria database"}, "values": {"unscreened_plasma_energy_of_free_electrons_eV": 4.69, "polarisation_of_plasmon_and_onset": "none, as they are those of the mean ε", "lowest_plasmon_eV": 2.22, "interband_onset_eV": null, "width_of_clear_window_above_plasmon_eV": 2.75, "reflectance_percent": {"450 nm": 4, "550 nm": 14, "633 nm": 74, "650 nm": 77}, "permittivity_at_633_nm": {"ε1": -1.4, "ε2": 0.44}, "dip_in_reflectance": {"wavelength_nm": 500, "reflectance_percent": 0}, "interband_ε2": {"0.5 eV": 0.9, "0.75 eV": 0.3, "1 eV": 0.2, "1.25 eV": 0.18, "1.5 eV": 0.18, "2 eV": 0.15, "3 eV": 0.56, "5 eV": 1.3}, "plasmonic_quality_−ε1/ε2_at_633_nm": 3.1, "colour_CIELAB": {"L*": 60, "a*": 50, "b*": 66, "C*": 83}, "sunlight_absorbed_by_an_opaque_piece_percent": 37, "daylight_through_a_10_nm_film_percent": 96, "width_of_hyperbolic_range_eV": 0.0, "absorption_of_a_small_sphere_in_water_um2_per_um3": {"400 to 700 nm": 12, "700 to 1350 nm": 50}, "mean_interband_ε2_from_800_to_2500_nm": 0.28}, "ground_state": {"method": "r²SCAN", "program": "dft", "energy_above_hull_meV_per_atom": 1, "magnetic_order": "none"}, "notes_on_the_results": {"notes": ["The free electrons' plasma energy is 4.69 eV (4.6 across c and 4.8 along c). With the transitions between bands, the lowest plasmon lies at 2.22 eV, where the mean ε₁ rises through zero and ε₂, with the free electrons' part, is 0.32. By axis, the lowest plasmons are: 2.20 eV across c and 2.25 eV along c.", "Up to 8 eV, the mean ε₂ of the transitions between bands has local peaks of 0.56 at 3.0 eV and 6.5 at 6.3 eV. It is already over 1 at 0.3 eV, the lowest energy that is looked at, so no onset is given. But it falls under 1 higher up. Counting only energies below 5 eV, it stays there longest from 0.49 eV, and that stretch ends at 4.96 eV. It stays under 1 from the plasmon up to 4.96 eV, which is a clear window of 2.75 eV.", "Between 0.5 and 5 eV, a small sphere of it in water absorbs with its most prominent peak at 1.68 eV, where its cross-section for each volume is 268 μm² per μm³ and ε is −3.4 + 0.60i for the polarisation that absorbs most. The sphere's plasmon needs ε₁ near −3.5 and a small ε₂.", "From 2.20 eV to 2.25 eV, ε₁ is negative for one polarisation and positive for another. But to count as hyperbolic it has to be larger in size than ε₂ in both, and no such range is 0.05 eV wide. Within that stretch it comes nearest at 2.22 eV, where ε is 0.11 + 0.29i across c and −0.15 + 0.38i along c."]}, "run_times": {"this_property": ["r²SCAN single point with independent-particle optics (10 atoms, 8×8×8 k-mesh, 62 empty bands): 6.2 min on 4 vCPUs (AMD EPYC)."]}}